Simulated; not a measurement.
{"formula": "Y5Ag4In", "space_group": "P4/mmm", "property": "plasma frequency and Fermi velocity", "method": {"name": "r²SCAN", "program": "The DFT code and BoltzTraP2 26.3.1", "known_error": "In our tests on 28 metals, its plasma frequencies missed the measured ones by 13% in the median and were mostly too high, most of all in the magnets Fe and FeSn, at 1.7 and 2.6 times the measured."}, "notes": ["BoltzTraP2 interpolated the bands from 108 irreducible k-points. The sums over the Fermi surface are at 300 K, without spin–orbit coupling. The plasma frequency is Drude's, unscreened. All electrons are taken to have one mean free path λ, which isn't calculated. Correlations that make electrons heavier are left out."], "values": {"plasma_frequency_eV": 3.87, "rms_fermi_velocity_1e5_m_per_s": 4.53, "resistivity_times_mean_free_path_1e-16_ohm_m2": 16.2, "lowest_plasma_frequency_eV": 3.36, "highest_plasma_frequency_eV": 4.11, "resistivity_times_mean_free_path_along_best_axis_1e-16_ohm_m2": 14.4, "resistivity_times_mean_free_path_along_worst_axis_1e-16_ohm_m2": 21.6}, "structure": {"cell": {"a": 3.639, "c": 18.411}, "sites": [["Y", "1a", 0, 0, 0], ["Y", "2g", 0, 0, 0.1959], ["Y", "2g", 0, 0, 0.3914], ["Ag", "2h", 0.5, 0.5, 0.0973], ["Ag", "2h", 0.5, 0.5, 0.2939], ["In", "1d", 0.5, 0.5, 0.5]], "relaxed_in": "r²SCAN", "starting_structure": "a calculated one from the Alexandria database"}, "ground_state": {"method": "r²SCAN", "program": "dft", "energy_above_hull_meV_per_atom": 7, "magnetic_order": "none"}, "notes_on_the_results": {"notes": ["The plasma frequency is 4.11 eV in the ab plane and 3.36 along c, with a root mean square of 3.87. On their own k-mesh, these sums have 0.68 states per eV and atom at the Fermi level.", "The resistivity times λ is 14.4 × 10⁻¹⁶ Ω m² in the ab plane and 21.6 along c, with a harmonic mean of 16.2."]}, "run_times": {"this_property": ["r²SCAN single point with band energies (10 atoms, 256 k-points, bands at 45 k-points): 22 s on 4 vCPUs (AMD EPYC).", "r²SCAN single point with band energies, 2 runs (10 atoms, 256 k-points): 9 s (bands at 108 k-points) and 20 s (bands at 320 k-points) on 16 vCPUs (AMD EPYC).", "BoltzTraP2, band interpolation and Boltzmann transport, 2 runs (10 atoms): 8 s (8 bands, 45 irreducible k-points) and 8 s (9 bands, 108 irreducible k-points) on 4 vCPUs (Intel Xeon).", "Together these used 10 vCPU-minutes."]}}